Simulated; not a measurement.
{"defect": "one of the stack's own Si–Si bonds", "passivant": "NH", "place": "0.2 Å into the amorphous SiO₂ from interface 2, Si(001) under SiO₂", "stack": "SiO₂ on Si(001)", "series": ["the passivants of one bond (at Si6–Si144, one of the stack's own Si–Si bonds) in a stack of SiO₂ on Si(001), by the passivant"], "model": "The clean cell has 258 atoms and is 12.2 × 12.2 Å in the plane. It repeats 18 Å of Si and 12 Å of amorphous SiO₂, with no vacuum. In the plane the Si has r²SCAN's lattice constant (a = 5.444 Å). The film is one small, fully bonded network of about 2.3 g/cm³, which stands in for the glass. The channel's atoms with one, two and three bonds to O number 2, 6 and 2 at interface 1, and 4, 5 and 2 at interface 2. The cell is one of 48 networks that were annealed by switching bonds under a model of springs, with six H atoms on chosen sorts of site. The learned potential PET-MAD relaxed the lowest, and r²SCAN chose among eight for a low energy, a clean gap, a small field in the channel and a usual density. The cell was aged until 47 anneals and pushes with PET-MAD proposed nothing that r²SCAN put 0.01 eV lower. r²SCAN then relaxed its atoms and its period. A real interface has many local structures, and this is only one.", "method": "Plane-wave PAW DFT in our DFT code, with waves that fade out about a cutoff of 510 eV and end at 561, the one k-point (¼, ¼, ¼) and 0.01 eV of Gaussian smearing. The meta-GGA r²SCAN and the screened hybrid HSE06 each relaxed all the atoms, at a fixed lattice. The learned potential PET-MAD, which knows no charge, relaxed 44 starts of the bare defect and 56 with the passivant, and proposed their forms. Rough neutral single points, and then the relaxed states' orbitals, suggested which charges could be stable with the Fermi level between about -1.6 and 2.7 eV on HSE06's scale below. No charge past ±4 was tried, nor past ±2 in a cell that differs from the clean one only by an O atom or an added H. r²SCAN relaxed the likeliest forms, and any that were built by rule, with the charge +2, +1 or 0 when bare and +2, +1 or 0 with the passivant. In each charge that the bare defect or the passivated one held, it also relaxed any new form among the lowest two that another learned potential found from those forms and 32 or more distortions. For the bare and the passivated defect that search had two rounds, whose starts and forms are counted together, repeats included. The second had more and other distortions, and handed up to twice as many forms to r²SCAN. HSE06 relaxed the lowest of them, and further starts. Each charge's lowest state was then solved again with a free spin and a search for lower electronic states. A charge counts only if it stays at the defect, and its periodic images are removed by this study's own solution of Komsa and Pasquarello's model for layered dielectrics. The single points are only of the charges that HSE06 holds. So small a cell can't show a shallow level. A layer's band edges are calculated apart, in the same functional on a k-mesh, and lined up by the potential at its inner atoms. They are the bulk material's, and lack a thin layer's confinement, though a monolayer's are those of the lone sheet. A crystal's have r²SCAN's shift from spin–orbit coupling, which nothing else has, and a glass's lie in the tails of its bands. No energy has vibrations or temperature.", "known_errors": "Against 10 measured activation energies of H₂'s reaction with dangling bonds and of the H's loss, with zero-point terms, HSE06 was 0.35 eV off on average (16% of their size). That missed our marks, but beat predicting no change between like cases. The others' mean misses were: HISS 0.36 eV (17%), r²SCAN 0.39 eV (18%). At the Si and Ge of a channel, its barriers counted from H₂ in the gas were on average 0.33 eV too low (21%), and its energies to free an H atom 0.48 eV too high (18%). Some of the measured barriers count from H₂ dissolved in the oxide, which could move that first error by 0.1 eV (6%) either way. Those are all in Si, SiGe, SiC or SiO₂, and no other material's, passivant's or step's energy was checked. r²SCAN's anharmonic X–H stretches were on average 2.6% from 12 measured ones, some of them on free surfaces. That failed our check, as it did no better between like cases than predicting no change. Against 10 measured levels of dangling bonds at Si and SiC under SiO₂, HSE06 was 0.58 eV off on average (28% of the gap). That failed our check, as it did no better between like cases than predicting no change. On Si its +1/0 levels were on average 0.31 eV too low (28%), and its 0/−1 levels 0.13 eV too high (12%). On SiC those of a C adatom over a second-layer C, which may not be the measured centre, were 2.01 eV too high (62%). Against 46 measured levels of main-group defects in bulk crystals, placed in the middle of such stacks' channels, HSE06 gave a value for 43, and was 0.13 eV off on average (7% of the gap). That missed our marks, but beat predicting no change between like cases. Against 24 measured levels of transition metals placed likewise, HSE06 was 0.18 eV off on average (13% of the gap). That passed our check. Against 9 measured levels in insulators, which are less surely assigned, HSE06 gave a value for 7, and was 0.54 eV off on average (8% of the insulator's calculated gap), mostly too low. That missed our marks, but beat predicting no change between like cases. Against 36 measured valence offsets at insulators, HSE06 was 0.73 eV off on average (36% of their size), mostly too low. That missed our marks, but beat predicting no change between like cases. HSE06's isotropic hyperfine couplings were a median of 22% from 9 measured ones. That missed our marks, but beat predicting no change between like cases. This stack's HSE06 barrier for holes from Si into amorphous SiO₂, as a mean over its interfaces, is 0.74 eV (17%) under the median of 4 laboratories' measurements. This stack's HSE06 barrier for electrons from the valence edge of Si into amorphous SiO₂, as a mean over its interfaces, is 0.49 eV (12%) under the median of 2 laboratories' measurements. A 4×4 k-mesh moved r²SCAN's formation energies of seven defects by up to 0.03 eV (about 1%) in a stack on Si that is 12 Å wide, and a Si vacancy's by 0.18 eV (about 5%) in one of 11 Å. The search for forms had one round unless the method says two, and it can miss a lower one, above all in a glass. After one round, a harder search put some charge over 0.1 eV lower in r²SCAN in 18 of 70 random defects, by 0.55 eV on average (19% of those formation energies) and up to 1.3. After two, a third round did so in 8 of 50 others, by 0.47 eV on average (23% of those formation energies) and up to 1.0. A state with fewer than two unpaired electrons had our DFT code's light search for lower electronic states, and its standard one lowered none of 180 such states. In 139 defects, VASP's r²SCAN levels on the same structures differed by 0.02 eV on average (0.8% of the first layer's HSE06 gap). In 73 cases drawn at random, a wider search from another seed found a passivated form over 0.1 eV lower in r²SCAN for 21, by up to 3.44 eV (74% of its binding energy). In 69 cases, VASP's r²SCAN binding energy on the same structures differed by 0.03 eV on average (0.5%).", "notes": ["In each charge the search preferred forms in which each group stays whole. One with other bonds can be lower.", "Bare: Other charges were tried only in r²SCAN, which gave none that HSE06 took up. This cell can't show a shallow level.", "Bare: The defect may have further levels in its own layer's wider gap, since a charge whose orbital lies in the bands of Si can't be kept on it here.", "With the passivant: The defect may have further levels in its own layer's wider gap, since a charge whose orbital lies in the bands of Si can't be kept on it here.", "With the passivant: At a level outside the gap of Si, one of the two charges would in time give its carrier to those bands. It stays at the defect here, since this thin cell's gap is wider or its own atoms hold it."], "conventions": "Edges, levels and orbitals count from each functional's own valence edge of Si, where that layer comes nearest to the bare defect. A built-in field makes that edge vary with depth, which moves any energy that changes the charge. A binding energy is what it takes to remove the passivant, and a reaction energy is negative where passivation gives energy off. An energy at an edge or at mid-gap has the Fermi level there in Si, and each defect in its lowest held charge. Atoms keep their numbers in the clean stack, added ones follow those, and z runs across the layers. Each near atom is at its periodic image nearest the defect, so a bond may cross the cell's edge. An IAO charge is an atom's charge in our DFT code's intrinsic atomic orbitals.", "band_edges_eV": {"HSE06": {"Si": {"valence": 0.0, "conduction": 1.13}, "amorphous SiO₂": {"valence": -3.86, "conduction": 3.61}}, "HISS": {"Si": {"valence": 0.0, "conduction": 1.41}, "amorphous SiO₂": {"valence": -4.38, "conduction": 4.17}}, "TASK": {"Si": {"valence": 0.0, "conduction": 1.0}, "amorphous SiO₂": {"valence": -3.65, "conduction": 4.84}}, "r²SCAN": {"Si": {"valence": 0.0, "conduction": 0.76}, "amorphous SiO₂": {"valence": -3.27, "conduction": 3.1}}, "G₀W₀ from HSE06, in the bulk crystal, on HSE06's scale, with no like correction to the defect's levels": {"known_error": "G₀W₀'s edges aren't shown to be better than the hybrids'. It has no vertex terms or vibrations, its gap of Si is 1.41 eV, or 26% over the 1.12 measured at room temperature, and a start from r²SCAN made seven crystals' gaps 6 to 15% narrower.", "Si": {"valence": -0.55, "conduction": 0.86}}}, "binding_energy_eV": {"against a free NH radical": {"with both in charge 0": {"HSE06": 4.5, "HISS": 4.53, "r²SCAN": 4.65}, "at the valence edge": {"HSE06": 4.5, "HISS": 4.53, "r²SCAN": 4.65}, "at mid-gap": {"HSE06": 4.5, "HISS": 4.53, "r²SCAN": 4.65}, "at the conduction edge": {"HSE06": 4.5, "HISS": 4.53, "r²SCAN": 4.65}}}, "reaction_energy_at_mid-gap_eV": {"exchanging atoms with N₂ molecules and H₂ molecules": {"HSE06": -1.03, "HISS": -1.23, "r²SCAN": -1.19}, "from NH₃, giving off H₂": {"HSE06": 0.08, "HISS": 0.0, "r²SCAN": -0.2}}, "effect on the gap of Si": {"bare, it is neutral across the gap; with the passivant, it is neutral across the gap": ["HSE06", "HISS", "TASK", "r²SCAN"]}, "lowest_held_charges_as_the_Fermi_level_rises_through_that_gap": {"bare": {"HSE06": ["0"], "HISS": ["0"], "TASK": ["0"], "r²SCAN": ["0"]}, "passivated": {"HSE06": ["0"], "HISS": ["0"], "TASK": ["0"], "r²SCAN": ["0"]}}, "charge_transition_levels_eV": {"bare": "No deep level was found.", "passivated": {"+2/+1, which are never the lowest together in HSE06": {"HSE06": -0.16, "HISS": -0.05, "TASK": -0.35}, "+2/0": {"HSE06": -0.65, "HISS": -0.57, "TASK": -1.09, "r²SCAN": -0.82}, "+1/0, which are never the lowest together in HSE06": {"HSE06": -1.14, "HISS": -1.09, "TASK": -1.83, "r²SCAN": -1.37}}}, "agreement_of_the_functionals": {"spread_of_the_binding_energy_at_mid-gap": "0.15 eV, or 3% of HSE06's binding energy", "all_give_the_reaction_with_the_elements_one_sign": true}, "bare_at_mid-gap_in_HSE06": [{"charge": "0", "net_spin_moment_mu_B": 0, "atoms": [{"atom": "Si6", "bonds_angstrom": {"O185": 1.68, "Si18": 2.343, "Si144": 2.349, "Si16": 2.352}, "bond_angles_degrees": [105.8, 108.5, 108.7, 109.1, 110.8, 113.8], "iao_charge": 0.47, "iao_charge_in_the_clean_stack": 0.47}, {"atom": "Si144", "bonds_angstrom": {"O209": 1.627, "O206": 1.64, "O184": 1.64, "Si6": 2.349}, "bond_angles_degrees": [104.1, 108.6, 109.2, 110.1, 110.3, 114.3], "iao_charge": 1.45, "iao_charge_in_the_clean_stack": 1.45}], "distances_across_the_defect_angstrom": {"Si6–Si144": 2.35}, "largest_move_of_a_host_atom_angstrom": {"within 5 Å": 0.0, "beyond": 0.01}, "included_correction_for_periodic_images_eV": 0.0}], "passivated_in_HSE06": [{"charge": "+2", "net_spin_moment_mu_B": 0, "atoms": [{"atom": "N259", "bonds_angstrom": {"H260": 1.028, "Si6": 1.763, "Si144": 1.854, "Si16": 1.976}, "bond_angles_degrees": [89.9, 96.8, 98.0, 106.6, 120.9, 139.7], "iao_charge": -0.92}, {"atom": "H260", "bonds_angstrom": {"N259": 1.028}, "iao_charge": 0.35}, {"atom": "Si6", "bonds_angstrom": {"O185": 1.605, "N259": 1.763, "Si18": 2.314}, "bond_angles_degrees": [105.9, 115.8, 126.6], "iao_charge": 1.07, "iao_charge_in_the_clean_stack": 0.47}, {"atom": "Si144", "bonds_angstrom": {"O209": 1.587, "O184": 1.593, "O206": 1.616, "N259": 1.854}, "bond_angles_degrees": [93.8, 107.0, 111.6, 112.5, 113.1, 117.0], "iao_charge": 1.78, "iao_charge_in_the_clean_stack": 1.45}], "distances_across_the_defect_angstrom": {"Si6–Si144": 3.15}, "new_bonds_angstrom": {"Si6–N259": 1.76, "Si16–N259": 1.98, "Si144–N259": 1.85, "N259–H260": 1.03}, "broken_bonds_angstrom": {"Si6–Si144": 3.15}, "largest_move_of_a_host_atom_angstrom": {"within 5 Å": 0.71, "beyond": 0.17}, "localised_orbitals": [{"eV": -0.04, "spin": "both", "filling": 0.0, "share_on_the_near_atoms": 0.57, "largest_shares": {"Si6": 0.23, "Si36": 0.09, "Si25": 0.08, "Si16": 0.07}}], "included_correction_for_periodic_images_eV": 0.25}, {"charge": "+1", "net_spin_moment_mu_B": 1, "atoms": [{"atom": "N259", "bonds_angstrom": {"H260": 1.027, "Si6": 1.806, "Si144": 1.841, "Si16": 1.952}, "bond_angles_degrees": [92.0, 97.2, 97.7, 105.5, 121.7, 137.5], "iao_charge": -0.91}, {"atom": "H260", "bonds_angstrom": {"N259": 1.027}, "iao_charge": 0.34}, {"atom": "Si6", "bonds_angstrom": {"O185": 1.641, "N259": 1.806, "Si18": 2.319}, "bond_angles_degrees": [103.3, 109.7, 124.3], "iao_charge": 0.86, "iao_charge_in_the_clean_stack": 0.47}, {"atom": "Si144", "bonds_angstrom": {"O209": 1.594, "O184": 1.598, "O206": 1.619, "N259": 1.841}, "bond_angles_degrees": [94.8, 108.9, 110.1, 111.3, 114.8, 115.8], "iao_charge": 1.78, "iao_charge_in_the_clean_stack": 1.45}, {"atom": "Si16", "bonds_angstrom": {"N259": 1.952, "Si7": 2.333, "Si27": 2.34, "Si25": 2.431}, "bond_angles_degrees": [97.5, 104.3, 108.0, 108.2, 117.7, 121.3], "iao_charge": 0.32, "iao_charge_in_the_clean_stack": -0.06}], "distances_across_the_defect_angstrom": {"Si6–Si144": 3.18}, "new_bonds_angstrom": {"Si6–N259": 1.81, "Si16–N259": 1.95, "Si144–N259": 1.84, "N259–H260": 1.03}, "broken_bonds_angstrom": {"Si6–Si16": 2.71, "Si6–Si144": 3.18}, "largest_move_of_a_host_atom_angstrom": {"within 5 Å": 0.85, "beyond": 0.19}, "hirshfeld_spins": {"Si36": 0.11, "Si25": 0.08, "Si18": 0.07}, "hyperfine_couplings_MHz": [{"atom": "Si6", "isotope": "Si-29", "isotropic": -370.7, "principal_values": [-447.7, -334.3, -330.1]}, {"atom": "Si36", "isotope": "Si-29", "isotropic": -175.1, "principal_values": [-208.2, -158.9, -158.2]}, {"atom": "Si16", "isotope": "Si-29", "isotropic": -58.6, "principal_values": [-75.5, -51.0, -49.3]}, {"atom": "Si18", "isotope": "Si-29", "isotropic": -55.6, "principal_values": [-72.7, -47.8, -46.2]}], "localised_orbitals": [{"eV": 0.55, "spin": "down", "filling": 0.0, "share_on_the_near_atoms": 0.53, "largest_shares": {"Si6": 0.2, "Si36": 0.1, "Si25": 0.08, "Si18": 0.06}}], "included_correction_for_periodic_images_eV": 0.08}, {"charge": "0", "net_spin_moment_mu_B": 0, "atoms": [{"atom": "N259", "bonds_angstrom": {"H260": 1.011, "Si144": 1.679, "Si6": 1.688}, "bond_angles_degrees": [109.4, 110.3, 140.2], "iao_charge": -1.06}, {"atom": "H260", "bonds_angstrom": {"N259": 1.011}, "iao_charge": 0.32}, {"atom": "Si6", "bonds_angstrom": {"O185": 1.659, "N259": 1.688, "Si16": 2.332, "Si18": 2.35}, "bond_angles_degrees": [95.8, 108.7, 109.3, 111.9, 114.5, 116.2], "iao_charge": 0.97, "iao_charge_in_the_clean_stack": 0.47}, {"atom": "Si144", "bonds_angstrom": {"O209": 1.601, "O184": 1.621, "O206": 1.632, "N259": 1.679}, "bond_angles_degrees": [99.7, 108.7, 110.4, 111.6, 111.6, 114.4], "iao_charge": 1.77, "iao_charge_in_the_clean_stack": 1.45}], "distances_across_the_defect_angstrom": {"Si6–Si144": 3.17}, "new_bonds_angstrom": {"Si6–N259": 1.69, "Si144–N259": 1.68, "N259–H260": 1.01}, "broken_bonds_angstrom": {"Si6–Si144": 3.17}, "largest_move_of_a_host_atom_angstrom": {"within 5 Å": 1.1, "beyond": 0.39}, "included_correction_for_periodic_images_eV": 0.0, "near_atoms_angstrom": {"N259": [-0.01, 0.04, 0.0], "H260": [-0.43, 0.91, -0.28], "Si144": [1.32, -0.29, -0.98], "Si6": [-0.88, -0.65, 1.27], "O209": [1.15, 0.88, -2.06], "O206": [1.11, -1.76, -1.66], "O185": [-2.31, -1.26, 0.66], "O184": [2.75, -0.18, -0.24], "Si16": [-1.05, 1.3, 2.53], "Si18": [0.25, -2.35, 2.43], "O250": [-1.43, -1.71, -2.61], "H136": [-1.77, 2.98, -0.13], "Si7": [-1.02, 3.24, 1.13], "Si161": [0.02, -2.43, -2.66], "O135": [2.25, 2.71, 0.87], "Si170": [0.52, 1.88, -3.13], "Si10": [3.7, 0.32, 1.01], "O191": [-0.15, 3.25, -2.57], "O215": [-2.95, 1.61, -2.53], "Si5": [-3.79, -1.77, 1.14], "Si25": [-2.91, 0.72, 3.79], "O218": [4.06, 0.76, -2.96], "Si26": [-1.53, -3.02, 3.82]}}], "hydrogen's_vibrations_in_r²SCAN": {"charge": "0", "stretches_with_only_that_bond's_atoms_moving_per_cm": [{"bond": "N259–H260", "length_angstrom": 1.013, "with_H": {"harmonic": 3509, "anharmonic_fundamental": 3354}, "with_D": {"harmonic": 2564, "anharmonic_fundamental": 2481}}]}, "higher_forms_with_the_passivant": {"charge +2": {"r²SCAN": [{"eV_higher": 0.03, "net_spin_moment_mu_B": 0, "new_bonds_angstrom": {"Si6–N259": 1.78, "Si16–N259": 1.97, "Si144–N259": 1.85, "N259–H260": 1.03}, "broken_bonds_angstrom": {"Si6–Si16": 2.66, "Si6–Si144": 3.18}}]}, "charge 0": {"r²SCAN": [{"eV_higher": 0.04, "net_spin_moment_mu_B": 0, "new_bonds_angstrom": {"Si6–N259": 1.69, "Si144–N259": 1.67, "N259–H260": 1.01}, "broken_bonds_angstrom": {"Si6–Si144": 3.19}}, {"eV_higher": 1.58, "net_spin_moment_mu_B": 0, "new_bonds_angstrom": {"Si6–Si25": 2.57, "Si6–N259": 1.84, "Si16–N259": 1.95, "Si144–N259": 1.83, "N259–H260": 1.03}, "broken_bonds_angstrom": {"Si6–Si16": 2.75, "Si6–Si144": 3.22}}]}}, "run_times": ["r²SCAN relaxation in our DFT code, 6 runs (258 atoms): 66 to 665 s each on 16 vCPUs (AMD EPYC, Intel Xeon).", "search of the defect's forms with the learned potential PET-MAD, 4 runs (258 to 260 atoms): 274 to 653 s each on 16 vCPUs (Intel Xeon).", "r²SCAN single point with a search for lower states in our DFT code, 2 runs (258 atoms): 119 to 128 s each on 16 vCPUs (AMD EPYC).", "r²SCAN rough single points on the proposed forms in our DFT code, 4 runs (258 to 260 atoms): 19 to 156 s each on 16 vCPUs (AMD EPYC, Intel Xeon).", "relaxations with a learned potential, and not DFT, 8 runs (258 to 260 atoms): 3 to 16 s each on one shared H100.", "HSE06 relaxation in our DFT code, 4 runs (258 to 260 atoms): 17 to 24 s each on one H100.", "HSE06 single point with a search for lower states in our DFT code, 2 runs (258 atoms): 30 to 34 s each on one H200.", "HSE06 relaxation in our DFT code (258 atoms): 24 s on one H200.", "HISS single point with a search for lower states in our DFT code, 2 runs (258 atoms): 60 to 64 s each on one H200.", "TASK single point with a search for lower states in our DFT code, 2 runs (258 atoms): 103 to 136 s each on 16 vCPUs (AMD EPYC).", "r²SCAN relaxation in our DFT code, 17 runs (258 to 260 atoms): 12 to 18 s each on one H100.", "r²SCAN single point with a search for lower states in our DFT code, 3 runs (260 atoms): 11 to 32 s each on one H100.", "HSE06 single point with a search for lower states in our DFT code, 3 runs (260 atoms): 35 to 38 s each on one H100.", "HISS single point with a search for lower states in our DFT code, 3 runs (260 atoms): 50 to 51 s each on one H100.", "TASK single point with a search for lower states in our DFT code, 3 runs (260 atoms): 12 to 16 s each on one H100.", "r²SCAN displacements of hydrogen in our DFT code (260 atoms): 387 s on 16 vCPUs (Intel Xeon 6975P-C)."]}